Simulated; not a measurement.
{"formula": "WB", "space_group": "I4_1/amd", "property": "relaxed structure and ground state", "method": {"name": "optB86b-vdW", "program": "VASP 6.6.1", "in_general": "The crystal is relaxed with density functional theory in VASP, a plane-wave PAW code, using optB86b-vdW, a nonlocal van der Waals functional, with spin. DFT starts from a learned potential's guess (PET-MAD or PET-OMat) where that lies near the starting structure, and from the starting structure too where the guess goes far. A few collinear magnetic orders are tried wherever a moment survives, and the relaxation keeps the starting symmetry unless such an order lowers it. All this is at 0 K, for perfectly ordered crystals, without zero-point energy, spin–orbit coupling or a Hubbard U. VASP gives the energies, forces and stresses, and our own optimiser moves the atoms and the cell, with the stress corrected for the finite cutoff."}, "structure": {"origin_choice": 2, "cell": {"a": 3.136, "c": 16.931}, "sites": [["W", "8e", 0, 0.25, 0.0721], ["B", "8e", 0, 0.25, 0.2186]], "relaxed_in": "optB86b-vdW", "starting_structure": "a measured one from the Crystallography Open Database", "before_relaxation": {"space_group": "I4_1/amd", "origin_choice": 2, "cell": {"a": 3.115, "c": 16.93}, "sites": [["W", "8e", 0, 0.25, 0.072], ["B", "8e", 0, 0.25, 0.227]]}}, "values": {"volume_Å3_per_atom": 10.4, "density_g_per_cm3": 15.53, "formation_energy_eV_per_atom": -0.368, "band_gap_eV": 0.0, "magnetic_order": "none"}, "measured": ["Measured at an unlisted temperature: a = 3.115 Å and c = 16.930 Å (Wyckoff, Crystal Structures, volume 1, 1963; COD 9008954). The relaxed volume is 1.4% larger. In the measured cell, the relaxed fractional coordinates put every atom within 0.15 Å of its measured place. One B atom's 2 nearest B in the measured crystal lie at a mean of 1.74 Å, and in the relaxed one the same atoms lie at a mean of 1.89 Å. Either the calculation or the measurement may be at fault, since published coordinates are often much less sure than the cell."], "notes_on_the_results": {"notes": ["Relaxed WB: space group I4_1/amd, 8 atoms in the primitive cell, 10.40 Å³ per atom, 15.53 g/cm³", "Neighbours: W has 7 B (4 at 2.32, 2 at 2.35 and 1 at 2.48 Å) and 10 W (4 at 2.85, 2 at 2.90 and 4 at 3.14 Å). B has 2 B at 1.89 Å (112° apart) and 7 W (4 at 2.32, 2 at 2.35 and 1 at 2.48 Å).", "Formation energy: −0.368 eV per atom, from bcc W (space group Im-3m) and α-rhombohedral B (space group R-3m).", "Magnetism: no moments. No lower state came from starting with parallel spins.", "Band gap (optB86b-vdW): none, so it is a metal. The density of states at the Fermi level, averaged over about 0.1 eV, is 0.30 per eV per atom."]}, "run_times": {"this_calculation": ["VASP, optB86b-vdW single point, 4 runs (8 atoms): from 20 s (288 k-points, light settings) to 44 s (675 k-points) on 16 vCPUs, summing to 2.2 min.", "The learned potential PET-OMat, finite-difference Hessian to precondition DFT's relaxation, 2 runs (8 atoms): 7 to 8 s each on 4 vCPUs (AMD EPYC).", "VASP, optB86b-vdW relaxation, 2 runs (8 atoms): 97 s (256 k-points, 4 steps) and 1.8 min (675 k-points, 3 steps) on 16 vCPUs.", "VASP, optB86b-vdW single point with band energies (8 atoms, 675 k-points, bands at 157 k-points): 94 s on 16 vCPUs (Intel Xeon).", "Together these used 1.9 vCPU-hours."]}}